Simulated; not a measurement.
{"material": "amorphous La₀.₆Al₀.₄O₁.₅ on GaN", "family": "amorphous insulators on GaN and silicon carbide", "design": {"channel": "GaN", "host": "La", "guest": "Al", "share": 0.4, "nitrogen": 0}, "what": "one cell of amorphous La₀.₆Al₀.₄O₁.₅", "formula": "Al16La24O60", "method": "Quenched from the melt with the learned potential PET-MAD, which also gave the vibrations, and relaxed with its cell in r²SCAN (our DFT code). The gap with vibrations is from one snapshot, so its difference from the gap at rest is noisy. A gap is at Γ. It passes over one filled level for every 20 anions, and up to as many empty ones that are spread over fewer than ten atoms. The optical permittivity is from r²SCAN in VASP.", "check_against_measurements": {"summary": "Barriers for holes were compared with 18 photoemission values from three groups, mostly of simple oxides on GaN. A change of insulator within one group's values was 0.63 eV off, against 1.03 eV for predicting no change, but among the metal oxides alone it was hardly better than predicting no change. Barriers for electrons failed the same check (1.6 eV off, no better than no change), and oxynitrides, the interface's own dipole and the other properties are unchecked.", "properties": {"barrier for holes": {"bar": "missed, with an error in a change of 0.63 eV, where 0.5 was allowed and predicting no change gives 1.03", "least_change_taken_as_resolved": "0.65 eV"}}, "failed": {"barrier for electrons": "an error in a change of 1.63 eV, against a bar of 0.50 and 1.60 for predicting no change"}}, "known_limit": "Against 12 measured cases on GaN and SiC, ten of this method's conduction edges were within about 0.8 eV, as often high as low. MgO's was about 3 eV too low, and that of an oxide of Al and Ti 1.5 eV too high. So a change in the barrier for electrons between insulators was no better than predicting none.", "caveats": ["By our own rule, a cell is partly crystallised if its cations' strongest Bragg peak is over half a perfect crystal's. Glassy ones have 0.15 to 0.4 of it, and some lie between.", "The hybrid's gaps of these glasses can miss those of real films by about 2 eV either way. Silica's is 9.9 eV against a measured 8.9 (Afanas'ev and Stesmans, 2000), and MgO's barriers on GaN are 2.3 eV for holes and 0.1 for electrons, against a measured 1.2 and 2.8 (Supardan and colleagues, 2019)."], "quench_ps": 14.4, "partly_crystallised": false, "density_g_cm3": 5.1, "optical_permittivity_zz": 3.566, "gap_ev": {"r2scan": 4.304, "hse06": 5.32, "dielectric_dependent_pbe0": 6.327, "dielectric_dependent_pbe0_with_vibrations": 6.048}, "cations": {"Al": {"anions_around": 4.062, "median_bond_angstrom": 1.763}, "La": {"anions_around": 6.833, "median_bond_angstrom": 2.481}}, "largest_force_left_ev_angstrom": 0.035, "structure_from_learned_potential": {"lattice_angstrom": [[11.5, 0.0, 0.0], [0.0, 11.5, 0.0], [0.0, 0.0, 11.5]], "sites_fractional": [["O", 0.4873, 0.3236, 0.5875], ["La", 0.4812, 0.202, 0.4149], ["O", 0.4614, 0.7438, 0.8501], ["O", 0.829, 0.3296, 0.7414], ["La", 0.587, 0.5559, 0.8303], ["La", 0.1558, 0.7368, 0.1239], ["O", 0.8929, 0.57, 0.7032], ["La", 0.2678, 0.9718, 0.4949], ["O", 0.7718, 0.1537, 0.1791], ["O", 0.9889, 0.4031, 0.9163], ["Al", 0.8154, 0.4508, 0.6475], ["O", 0.415, 0.9461, 0.0027], ["La", 0.9225, 0.1199, 0.5887], ["O", 0.1986, 0.0614, 0.92], ["O", 0.5071, 0.494, 0.0653], ["Al", 0.8433, 0.379, 0.8878], ["Al", 0.8468, 0.1633, 0.0443], ["La", 0.5269, 0.0317, 0.1581], ["O", 0.7728, 0.2749, 0.9742], ["Al", 0.6462, 0.0015, 0.6651], ["O", 0.414, 0.8347, 0.5099], ["O", 0.4146, 0.0187, 0.3305], ["La", 0.1413, 0.0719, 0.12], ["Al", 0.0183, 0.9177, 0.3763], ["O", 0.7602, 0.0801, 0.7322], ["O", 0.6452, 0.8727, 0.2098], ["O", 0.0473, 0.887, 0.0448], ["O", 0.2159, 0.3457, 0.9413], ["O", 0.0791, 0.3664, 0.3894], ["La", 0.6774, 0.3689, 0.1487], ["La", 0.8576, 0.914, 0.1594], ["O", 0.6438, 0.0719, 0.3668], ["Al", 0.1154, 0.6868, 0.3926], ["O", 0.2422, 0.1891, 0.4496], ["O", 0.4008, 0.5063, 0.7658], ["O", 0.5436, 0.1008, 0.6143], ["O", 0.8636, 0.4362, 0.4989], ["O", 0.872, 0.207, 0.407], ["O", 0.2044, 0.2611, 0.1951], ["La", 0.8679, 0.6235, 0.3103], ["La", 0.0929, 0.2248, 0.8403], ["Al", 0.6031, 0.8038, 0.8238], ["Al", 0.9263, 0.3489, 0.382], ["O", 0.893, 0.4048, 0.2415], ["O", 0.894, 0.8345, 0.3467], ["O", 0.9962, 0.6653, 0.4859], ["La", 0.8816, 0.6656, 0.9218], ["O", 0.2545, 0.1471, 0.6889], ["La", 0.1109, 0.8933, 0.8322], ["La", 0.3517, 0.7162, 0.6566], ["O", 0.6588, 0.3088, 0.3516], ["O", 0.8382, 0.7136, 0.1232], ["O", 0.7091, 0.6809, 0.45], ["O", 0.0429, 0.9788, 0.5136], ["O", 0.7178, 0.9174, 0.5639], ["O", 0.1501, 0.8323, 0.3594], ["O", 0.2481, 0.3896, 0.6162], ["La", 0.2123, 0.5444, 0.8842], ["Al", 0.8501, 0.9978, 0.832], ["O", 0.0548, 0.2641, 0.6266], ["O", 0.3343, 0.3873, 0.3638], ["O", 0.2255, 0.6083, 0.4573], ["Al", 0.3992, 0.5739, 0.1467], ["O", 0.649, 0.7111, 0.7119], ["O", 0.5074, 0.2296, 0.1746], ["La", 0.5884, 0.8728, 0.4152], ["O", 0.2661, 0.5181, 0.1027], ["Al", 0.3459, 0.5339, 0.402], ["La", 0.0636, 0.4126, 0.1156], ["O", 0.0157, 0.0142, 0.2585], ["La", 0.3794, 0.3194, 0.0459], ["O", 0.4787, 0.2283, 0.8806], ["O", 0.0714, 0.6192, 0.2621], ["O", 0.7578, 0.5001, 0.9307], ["La", 0.0743, 0.5055, 0.5876], ["O", 0.984, 0.0579, 0.7841], ["O", 0.2675, 0.8986, 0.6985], ["Al", 0.3846, 0.8002, 0.9714], ["O", 0.41, 0.7199, 0.0989], ["La", 0.3834, 0.054, 0.8117], ["O", 0.6638, 0.4632, 0.6548], ["O", 0.4372, 0.5899, 0.2938], ["O", 0.6765, 0.74, 0.9412], ["O", 0.9977, 0.1916, 0.0479], ["O", 0.8817, 0.8476, 0.8025], ["La", 0.6282, 0.6921, 0.1299], ["Al", 0.7439, 0.1778, 0.3292], ["La", 0.6181, 0.5017, 0.4467], ["Al", 0.2104, 0.3007, 0.3441], ["O", 0.0575, 0.6094, 0.007], ["Al", 0.2032, 0.2457, 0.5887], ["O", 0.2419, 0.7606, 0.9345], ["O", 0.1661, 0.6368, 0.7153], ["O", 0.8189, 0.0278, 0.978], ["O", 0.6863, 0.5406, 0.2493], ["La", 0.8296, 0.7505, 0.6014], ["Al", 0.3924, 0.4321, 0.6315], ["O", 0.5782, 0.9456, 0.7884], ["La", 0.6139, 0.2564, 0.7332], ["O", 0.4307, 0.5458, 0.5318]]}, "structure_after_r2scan": {"lattice_angstrom": [[11.705, -0.045, 0.486], [-0.045, 11.884, -0.359], [0.486, -0.359, 11.092]], "sites_fractional": [["O", 0.4786, 0.3267, 0.5763], ["La", 0.462, 0.2322, 0.3775], ["O", 0.4816, 0.774, 0.8178], ["O", 0.8278, 0.3195, 0.736], ["La", 0.5792, 0.5459, 0.8461], ["La", 0.1551, 0.7349, 0.104], ["O", 0.9062, 0.5514, 0.7175], ["La", 0.2579, 0.9747, 0.5035], ["O", 0.7549, 0.1458, 0.2051], ["O", 0.9833, 0.3875, 0.9223], ["Al", 0.8168, 0.4449, 0.6591], ["O", 0.4218, 0.95, 0.9987], ["La", 0.9224, 0.1202, 0.5887], ["O", 0.1889, 0.0615, 0.9215], ["O", 0.5003, 0.4811, 0.0462], ["Al", 0.8406, 0.3636, 0.8904], ["Al", 0.8411, 0.1587, 0.0665], ["La", 0.555, 0.0387, 0.1227], ["O", 0.7819, 0.2646, 0.9903], ["Al", 0.6642, 0.9849, 0.6962], ["O", 0.4075, 0.8481, 0.4995], ["O", 0.4499, 0.0439, 0.3209], ["La", 0.132, 0.075, 0.1311], ["Al", 0.0227, 0.9064, 0.3804], ["O", 0.764, 0.0876, 0.7346], ["O", 0.645, 0.8978, 0.2274], ["O", 0.0491, 0.8888, 0.0553], ["O", 0.2131, 0.3334, 0.9263], ["O", 0.0754, 0.3748, 0.3832], ["La", 0.6653, 0.3803, 0.1383], ["La", 0.8585, 0.9135, 0.1742], ["O", 0.6407, 0.1358, 0.4578], ["Al", 0.1205, 0.6825, 0.3788], ["O", 0.2408, 0.2047, 0.4309], ["O", 0.3973, 0.5167, 0.7642], ["O", 0.5346, 0.0403, 0.6663], ["O", 0.8628, 0.4471, 0.5026], ["O", 0.8671, 0.2267, 0.416], ["O", 0.2047, 0.2662, 0.1807], ["La", 0.8689, 0.6241, 0.2966], ["La", 0.0788, 0.2089, 0.849], ["Al", 0.6301, 0.7857, 0.8375], ["Al", 0.9249, 0.3585, 0.3815], ["O", 0.8958, 0.4102, 0.2412], ["O", 0.9018, 0.825, 0.3536], ["O", 0.0024, 0.6645, 0.4834], ["La", 0.8665, 0.6533, 0.9178], ["O", 0.271, 0.1375, 0.658], ["La", 0.0938, 0.8894, 0.8379], ["La", 0.3457, 0.7259, 0.6548], ["O", 0.653, 0.3296, 0.3449], ["O", 0.8226, 0.7231, 0.1297], ["O", 0.7323, 0.663, 0.46], ["O", 0.044, 0.9652, 0.5254], ["O", 0.7239, 0.9087, 0.5702], ["O", 0.1501, 0.8235, 0.3406], ["O", 0.2437, 0.3901, 0.6254], ["La", 0.1988, 0.5217, 0.8611], ["Al", 0.8315, 0.984, 0.8438], ["O", 0.0629, 0.2448, 0.6351], ["O", 0.3289, 0.398, 0.342], ["O", 0.2276, 0.6137, 0.4433], ["Al", 0.3927, 0.5768, 0.1152], ["O", 0.6947, 0.6846, 0.7349], ["O", 0.5062, 0.2322, 0.1562], ["La", 0.5762, 0.9415, 0.4383], ["O", 0.2634, 0.5235, 0.0709], ["Al", 0.35, 0.5408, 0.3855], ["La", 0.0659, 0.4139, 0.115], ["O", 0.0102, 0.0149, 0.2833], ["La", 0.3717, 0.3169, 0.0293], ["O", 0.4756, 0.2236, 0.8583], ["O", 0.0774, 0.6096, 0.2462], ["O", 0.7491, 0.4797, 0.9358], ["La", 0.0732, 0.513, 0.5778], ["O", 0.969, 0.0472, 0.7937], ["O", 0.2531, 0.9025, 0.6927], ["Al", 0.3936, 0.8075, 0.9538], ["O", 0.4145, 0.7141, 0.0669], ["La", 0.3702, 0.051, 0.8067], ["O", 0.665, 0.4473, 0.6674], ["O", 0.4257, 0.6015, 0.2652], ["O", 0.651, 0.7145, 0.967], ["O", 0.9897, 0.182, 0.0671], ["O", 0.8902, 0.8373, 0.8184], ["La", 0.6085, 0.7076, 0.1711], ["Al", 0.735, 0.2047, 0.3555], ["La", 0.6325, 0.504, 0.4651], ["Al", 0.2068, 0.3113, 0.3345], ["O", 0.0496, 0.6168, 0.9865], ["Al", 0.2094, 0.2463, 0.5874], ["O", 0.2548, 0.7742, 0.9136], ["O", 0.172, 0.6356, 0.7052], ["O", 0.8076, 0.0246, 0.0007], ["O", 0.679, 0.5479, 0.248], ["La", 0.8403, 0.755, 0.5974], ["Al", 0.3868, 0.4379, 0.6255], ["O", 0.6757, 0.9233, 0.834], ["La", 0.6086, 0.2385, 0.6914], ["O", 0.4267, 0.5435, 0.5186]]}, "run_times": ["r²SCAN and HSE06 on the channel's crystal in our DFT code (4 atoms): 11 s on 16 vCPUs (Intel Xeon).", "melt, quench and vibrations of the glass with PET-MAD, 6 runs (100 atoms): 806 to 864 s each on 4 vCPUs (Intel Xeon).", "r²SCAN relaxation of the glass in our DFT code, 6 runs (100 atoms): 93 to 363 s each on 16 vCPUs (AMD EPYC, Intel Xeon).", "levels of the glass in our DFT code, once with HSE06 and twice with dielectric-dependent PBE0, 6 runs (100 atoms): 216 to 385 s each on 16 vCPUs (AMD EPYC).", "melt and quench of the insulator on the channel with PET-MAD, 10 runs (282 atoms): 1,189 to 6,987 s each on 16 vCPUs (AMD EPYC).", "r²SCAN relaxation of the stack in our DFT code, 10 runs (372 atoms): 440 to 746 s each on 16 vCPUs (AMD EPYC, Intel Xeon)."]}